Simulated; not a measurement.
{"title": "HF breaking the Si–Si back bond of (*Si)₂(*SiH)Si(OH), on Si(100)-(2×1), with one H on each dimer atom", "sort": "cleavage of a back bond", "process": "chemical etching, by neutral molecules or atoms in a vacuum, with no ions, light or solvent", "equation": "(*Si)₂(*SiH)Si(OH) + HF(g) → (*Si)(*SiH)SiF(OH) + *SiH", "notation": "A star marks an atom that is bound to the rest of the solid, a dot a dangling bond, and (g) one molecule or atom in the gas.", "surface": "Si(100)-(2×1), with one H on each dimer atom. On the reacting Si atom, OH took the place of H.", "molecules": ["HF, hydrogen fluoride"], "series": [{"series": "A molecule breaks one of a surface atom's bonds (the proton's relay: none; the surface: Si(100)-(2×1), with one H on each dimer atom; the site: 1; the bond: to *Si (a back bond); the atom's end groups: (OH); the atom's bonds to the solid: 3)", "what_changes": "the etchant", "here": "HF"}, {"series": "A molecule breaks one of a surface atom's bonds (the etchant: HF; the proton's relay: none; the surface: Si(100)-(2×1), with one H on each dimer atom; the site: 1; the atom's end groups: (OH); the atom's bonds to the solid: 3; the kind of bond: one to the solid)", "what_changes": "the bond", "here": "to *Si (a back bond)"}, {"series": "A molecule breaks one of a surface atom's bonds (the etchant: HF; the proton's relay: none; the surface: Si(100)-(2×1), with one H on each dimer atom; the site: 1; the bond: to *Si (a back bond); the atom's bonds to the solid: 3)", "what_changes": "the atom's end groups", "here": "(OH)"}, {"series": "A molecule breaks one of a surface atom's bonds (the etchant: HF; the proton's relay: none; the atom's end groups: (OH); the atom's bonds to the solid: 3; the kind of bond: one to the solid)", "what_changes": "the surface and its site, and where an atom has unlike bonds the one that breaks", "here": "Si(100)-(2×1), with one H on each dimer atom; site 1; (*Si)₂(*SiH)Si(OH); bond to *Si (a back bond)"}, {"series": "A molecule breaks one of a surface atom's bonds (the etchant: HF; the proton's relay: none; the surface: Si(100)-(2×1), with one H on each dimer atom; the site: 1; the atom's end groups at first: (OH); the kind of bond: one to the solid; the earlier steps' gas: H₂O)", "what_changes": "the number of earlier steps on that atom, and where an atom has unlike bonds the one that breaks", "here": "0, (*Si)₂(*SiH)Si(OH), bond to *Si (a back bond)"}], "method": {"slab": "The slab was cut from the bulk crystal, with 7 atomic layers and an H-capped back. The lowest 2 layers and their H are held. For this record DFT relaxed all but the 32 held atoms of the slab's 81 (Si₅₆H₂₄O), in a periodic cell of 10.87 by 10.87 Å at 90° (1.18 nm²) that is 25 Å high. The cell's sides and the held atoms' places were set beforehand, with our DFT code, another plane-wave PAW code.", "dft": "Plane-wave PAW DFT in VASP 6.6.1, with a cutoff of 500 eV, a 2×2 mesh of k-points shifted from Γ by 0.5 and 0.5 of a step, Gaussian smearing of 0.01 eV and a dipole correction. Each gas is one molecule in a box, at the same cutoff. The PAW datasets are VASP's F_GW_new, H_GW, O_GW_new and Si, whose projectors are applied in real space on slabs. Structures were converged on r²SCAN+rVV10's own forces, to 0.03 eV/Å unless a doubt says otherwise, by our optimiser, in which a learned potential only chooses the next point. Each energy is then a single point from a fresh start, with its total moment held at a whole number. Where a closed shell on a slab had orbitals that polarise easily, or a narrow gap, a start with opposed moments was tried too, and a triplet if that won, if the gap was narrow or, in r²SCAN+rVV10, if one atom had filled and empty levels close together. A molecule with a small gap was tried at other total moments. Other methods began from r²SCAN+rVV10's moments, and on a slab kept an open shell's total. The lowest state is given, and that search can miss a lower one. The values in HSE06-D3(BJ), rev-vdW-DF2 and RPBE are such single points on r²SCAN+rVV10's structures, and not those methods' own minima or saddles. RPBE has no dispersion term, so can put a state that dispersion binds, as it does a large adsorbed molecule, far too high. Short launches in RPBE start each run, seed its spins, and print the charges of r²SCAN+rVV10's orbitals, which they then hold still. Their energies and forces, of which VASP can warn, aren't used. HSE06's exact exchange is on VASP's coarser grid (PRECFOCK = Fast), which by an estimate puts about 1% of such cases off by 0.02 to 0.05 eV, or over 10% of a small value.", "search": "Paths were searched with the potential PET-MAD (PET-MAD-S 1.6, learned from r²SCAN without spin), with D3(BJ) added. From 2 choices of reacting atoms it relaxed 112 poses with the bonds half made, tried to climb from 17 of them to saddles, and drove the bonds from 26 other starts, and found 1 path. 2 of the lowest paths were then tried in DFT. Each saddle has a negative curvature in DFT, and was followed down on both sides. A lower path, or another reaction altogether, may exist. Any barrier between the gas and the path's start wasn't searched for in DFT. Beside those counts, a second search from 38 new starts, with another learned potential, offered DFT one further path. The lowest product was also sought by a second search, from new starts. ", "clusters": "A value “on a cluster” is the slab's in HSE06-D3(BJ), plus the named method's less HSE06-D3(BJ)'s on H17FOSi9, which is cut from each structure around the reacting atoms, with H on its 12 cut bonds. A gas is its own cluster. Those runs are PySCF's, all-electron and scalar-relativistic (X2C), with density fitting and no counterpoise correction. The functionals are in x2c-TZVPPall with added diffuse functions, and the VV10 and rVV10 terms are evaluated on densities that were converged without them. Whatever the cluster leaves out, such as most of a molecule's binding by dispersion, stays the hybrid's. In six steps of deposition, ωB97M-V's values on a cluster lay a mean 0.07 eV (6%) from its values on the whole slab in our DFT code, mostly binding more, and 0.19 eV (25%) for one adsorption.", "zero_point_terms": "They are harmonic, from the vibrations of 13 atoms at and around the reacting bonds, with all the others held. DFT's are from central differences of 0.03 Å, which soften the turning of an X–H, so that a free H₂'s or HF's reads up to about 200i cm⁻¹. "}, "known_errors": ["Where 17 saddles from the same search were set against experiments, mostly for small molecules on silicon and metals, r²SCAN+rVV10's energy from the gas was off by 0.38 eV on average (70% of their mean size), and too low in 16. Against seven measured activation energies of eliminations from silanes, halodisilanes and germanes in the gas, r²SCAN+rVV10 with zero-point terms was off by 0.18 eV on average (8%), and missed our mark on the changes between like reactions (0.28 eV off, or about 100% of their mean size). On those molecules ωB97M-V (7%) and CCSD(T) (5%) met our marks. The highest step of one atom's removal didn't predict the measured activation energies of eight whole etches of Si and SiO₂, and missed our mark. Three of those, all by halogens or their atoms, had a stage for which no path to a stable product was found, and the other five were off by 0.8 eV on average (about 80%). These checks, and any counts of repeated searches, are from calculations in our DFT code, another code. The quickest 26 of 28 steps that were searched afresh in both codes had the same sort of outcome, though in one a search found only a part of the path. Their r²SCAN+rVV10 barriers and other energies differed by a mean 0.018 eV (under 2%), and by at most 0.05 eV but for two reaction energies (0.13 and 0.28 eV), whose searches probably found different products. The other 2 weren't compared.", "In a random 44 steps with a whole barrier, a harder search from another seed moved that by a mean 0.04 eV (3%), and lowered no highest saddle by over 0.05 eV, but in two it found only a barrier 0.3 or 0.5 eV (5 or 48%) higher. Of eight with a partial or stray path, it lowered one by 1.05 eV (75% of those barriers' mean). Of 11 with no barrier, it gave a saddle in one. ", "Energies are electronic ones, extrapolated to no smearing, with no zero-point, thermal or entropy terms and no spin–orbit coupling. They hold for this slab and coverage, and the slab's size wasn't varied for this case."], "doubts": ["This is the flat monohydride, whereas a wafer that was last cleaned in HF is rougher and richer in H."], "reacting_bonds": {"mechanism_searched": "The reacting Si atom gains F, and the Si atom from which it parts gains H.", "site_and_mechanism": "directly", "bonds_to_form": ["Si49–F82", "Si48–H83"], "bonds_to_break": ["F82–H83", "Si49–Si48"]}, "outcome": "One saddle was found on the path. ", "values": [{"quantity": "barrier", "definition": "The energy of the saddle less that of the adsorbed complex. The path itself starts 0.18 eV above the latter, and no barrier between those two was calculated.", "eV": {"r²SCAN+rVV10": 1.54, "HSE06-D3(BJ)": 1.74, "rev-vdW-DF2": 1.43, "RPBE": 1.64, "ωB97M-V on a cluster": null}, "agreement": "The slab's 3 methods with dispersion span 0.31 eV, or 20% of r²SCAN+rVV10's value.", "zero_point_term_to_add_eV": {"r²SCAN+rVV10": -0.12}}, {"quantity": "saddle's energy from the gas", "definition": "The energy of the saddle less that of the reactants apart. It's negative where the saddle lies below the gas's level.", "eV": {"r²SCAN+rVV10": 0.99, "HSE06-D3(BJ)": 1.25, "rev-vdW-DF2": 0.91, "RPBE": 1.45, "ωB97M-V on a cluster": null}, "agreement": "The slab's 3 methods with dispersion agree on the sign, and span 0.34 eV, or 34% of r²SCAN+rVV10's value. RPBE, without dispersion, has the same sign as r²SCAN+rVV10.", "zero_point_term_to_add_eV": {"r²SCAN+rVV10": -0.03}}, {"quantity": "reverse barrier", "definition": "The energy of the saddle less that of the path's end.", "eV": {"r²SCAN+rVV10": 1.82, "HSE06-D3(BJ)": 1.86, "rev-vdW-DF2": 1.61, "RPBE": 1.75, "ωB97M-V on a cluster": null}, "agreement": "The slab's 3 methods with dispersion span 0.25 eV, or 14% of r²SCAN+rVV10's value.", "zero_point_term_to_add_eV": {"r²SCAN+rVV10": -0.06}}, {"quantity": "adsorption energy", "definition": "The energy of the adsorbed complex less that of the reactants apart. It's negative where the gas binds, before it reacts. Only places near the reacting sites were searched.", "eV": {"r²SCAN+rVV10": -0.55, "HSE06-D3(BJ)": -0.49, "rev-vdW-DF2": -0.51, "RPBE": -0.19, "ωB97M-V on a cluster": -0.49}, "agreement": "The slab's 3 methods with dispersion agree on the sign, and span 0.06 eV, or 11% of r²SCAN+rVV10's value. RPBE, without dispersion, has the same sign as r²SCAN+rVV10.", "zero_point_term_to_add_eV": {"r²SCAN+rVV10": 0.09}}, {"quantity": "reaction energy", "definition": "The energy of the path's end less that of the reactants apart. It's negative where the step releases energy. The product is the minimum in which this path ends, and may not be the lowest.", "eV": {"r²SCAN+rVV10": -0.83, "HSE06-D3(BJ)": -0.61, "rev-vdW-DF2": -0.7, "RPBE": -0.3, "ωB97M-V on a cluster": null}, "agreement": "The slab's 3 methods with dispersion agree on the sign, and span 0.22 eV, or 27% of r²SCAN+rVV10's value. RPBE, without dispersion, has the same sign as r²SCAN+rVV10.", "zero_point_term_to_add_eV": {"r²SCAN+rVV10": 0.03}}], "rate_constants": {"about": "log₁₀ of rates in s⁻¹ over one saddle at one site, by harmonic transition-state theory. Each takes its method's energies, and r²SCAN+rVV10's quantum vibrations of the atoms that the zero-point terms cover, with those under 50 cm⁻¹ raised to that. The spread is that of the methods with dispersion. It isn't the whole error, since tunnelling, other paths, anharmonic motion and the other atoms' entropy are left out. None is given where a barrier is too low for the theory, or from a molecule that the method binds by under 3kT. They haven't been checked against measurements, and aren't rates of growth or etching.", "tables": [{"of": "From the gas over the saddle. It's for a free site and an ideal gas at 1 Torr, and holds while adsorbed molecules mostly desorb again. None is given where they would mostly fill the site.", "rates": [{"celsius": 25, "log10_per_second": {"r²SCAN+rVV10": -13.2, "HSE06-D3(BJ)": -17.6, "rev-vdW-DF2": -11.9, "RPBE": -21.0}, "spread_in_decades": 5.7}, {"celsius": 250, "log10_per_second": {"r²SCAN+rVV10": -6.4, "HSE06-D3(BJ)": -8.9, "rev-vdW-DF2": -5.7, "RPBE": -10.9}, "spread_in_decades": 3.2}, {"celsius": 600, "log10_per_second": {"r²SCAN+rVV10": -2.8, "HSE06-D3(BJ)": -4.3, "rev-vdW-DF2": -2.3, "RPBE": -5.4}, "spread_in_decades": 2.0}]}, {"of": "From the adsorbed complex over the saddle. The molecule can desorb instead, so this doesn't rank gases by how readily they react.", "rates": [{"celsius": 25, "log10_per_second": {"r²SCAN+rVV10": -11.9, "HSE06-D3(BJ)": -15.3, "rev-vdW-DF2": -9.9, "RPBE": -13.6}, "spread_in_decades": 5.4}, {"celsius": 250, "log10_per_second": {"r²SCAN+rVV10": -1.5, "HSE06-D3(BJ)": -3.5, "rev-vdW-DF2": -0.4, "RPBE": null}, "spread_in_decades": 3.1}, {"celsius": 600, "log10_per_second": {"r²SCAN+rVV10": 4.0, "HSE06-D3(BJ)": 2.8, "rev-vdW-DF2": 4.7, "RPBE": null}, "spread_in_decades": 1.9}]}, {"of": "Backwards from the path's end over the saddle.", "rates": [{"celsius": 25, "log10_per_second": {"r²SCAN+rVV10": -17.0, "HSE06-D3(BJ)": -17.7, "rev-vdW-DF2": -13.5, "RPBE": -15.8}, "spread_in_decades": 4.2}, {"celsius": 250, "log10_per_second": {"r²SCAN+rVV10": -4.1, "HSE06-D3(BJ)": -4.5, "rev-vdW-DF2": -2.1, "RPBE": -3.4}, "spread_in_decades": 2.4}, {"celsius": 600, "log10_per_second": {"r²SCAN+rVV10": 2.7, "HSE06-D3(BJ)": 2.5, "rev-vdW-DF2": 3.9, "RPBE": 3.1}, "spread_in_decades": 1.4}]}]}, "notes": ["A separate search over sites and conformers found no product of this equation alone that lies more than 0.05 eV below this path's.", "ωB97M-V on a cluster gave no energy for the saddle and the path's end. That calculation wasn't run."], "states": {"about": "All of these are r²SCAN+rVV10's, unless a key names another method. An atom's number is its place in the cell, and a bonded neighbour is any atom within about 1.3 times the sum of the covalent radii, which at a saddle can be a mere contact. Energies count from the surface before the step, with any arriving gas far away. An imaginary wavenumber is from DFT's curvature along a direction that the optimiser's model gave, so its size is roughly a lower limit. Stiff vibrations are the harmonic ones above 1300 cm⁻¹, of the atoms around the reacting bonds alone. A slab's gap and edges are those of the whole thin slab at its k-points, surface states and underside included, so they aren't the material's own. Those points omit Γ, so they can overstate even the slab's gap, and serve only to compare states. Where a molecule has no bound empty level, its LUMO is a state of its box. The dipole is the whole cell's, and is positive where its positive end is on top. Bader's charges are left out where their basins were doubtful, and on a slab with covalent bonds between like atoms, where their signs can mislead. Hirshfeld's are on another scale, and are usually several times smaller. ", "in_order": [{"state": "the surface before the step", "is": "a minimum", "lengths_Å": {"Si49–Si48": 2.36}, "stiff_vibrations_per_cm": [2139, 2146, 3815], "bonded_neighbours_Å": {"Si48": "Si36 2.35, Si56 2.36, Si49 2.36, Si33 2.38", "Si49": "O80 1.66, Si41 2.35, Si48 2.36, Si52 2.42"}, "hirshfeld_charges_e": {"Si48": -0.01, "Si49": 0.17}, "gap_eV": {"r²SCAN+rVV10": 1.66, "HSE06-D3(BJ)": 2.09}, "band_edges_from_the_vacuum_eV": {"r²SCAN+rVV10": {"highest_filled": -5.13, "lowest_empty": -3.48}, "HSE06-D3(BJ)": {"highest_filled": -5.39, "lowest_empty": -3.3}}, "dipole_e_Å": 0.11}, {"state": "the arriving gas", "is": "a molecule of HF", "lengths_Å": {"F82–H83": 0.92}, "stiff_vibrations_per_cm": [4055], "bonded_neighbours_Å": {"F82": "H83 0.92", "H83": "F82 0.92"}, "hirshfeld_charges_e": {"F82": -0.22, "H83": 0.22}, "homo_lumo_gap_eV": {"r²SCAN+rVV10": 9.72, "HSE06-D3(BJ)": 10.73}}, {"state": "the adsorbed complex", "is": "a minimum off the path, the lowest that was found with the gas whole, which may lie at another site", "energy_eV": -0.55, "lengths_Å": {"F82–H83": 0.95, "H83–O80": 1.62, "H83–Si49": 2.76}, "stiff_vibrations_per_cm": [2134, 2149, 3345, 3795], "bonded_neighbours_Å": {"Si49": "O80 1.70, Si41 2.35, Si48 2.35, Si52 2.42", "O80": "H81 0.96, Si49 1.70", "F82": "H83 0.95", "H83": "F82 0.95"}, "hirshfeld_charges_e": {"Si49": 0.17, "O80": -0.24, "F82": -0.21, "H83": 0.12}, "gap_eV": {"r²SCAN+rVV10": 1.65, "HSE06-D3(BJ)": 2.08}, "dipole_e_Å": 0.11}, {"state": "the path's start", "is": "a minimum", "energy_eV": -0.37, "lengths_Å": {"Si49–F82": 3.62, "Si48–H83": 3.17, "F82–H83": 0.94, "Si49–Si48": 2.36}}, {"state": "the saddle", "is": "a saddle", "energy_eV": 0.99, "lengths_Å": {"Si49–F82": 2.57, "Si48–H83": 1.62, "F82–H83": 1.63, "Si49–Si48": 2.75}, "angles_deg": {"H83–F82–Si49": 41, "Si48–Si49–F82": 72, "F82–H83–Si48": 148, "Si49–Si48–H83": 35}, "imaginary_wavenumber_per_cm": 333, "stiff_vibrations_per_cm": [1606, 2164, 2175, 3540], "bonded_neighbours_Å": {"Si48": "H83 1.62, Si36 2.34, Si56 2.35, Si33 2.37, Si49 2.75", "Si49": "O80 1.63, H83 1.71, Si41 2.33, Si52 2.41, Si48 2.75", "F82": "none", "H83": "Si48 1.62, Si49 1.71"}, "hirshfeld_charges_e": {"Si48": 0.07, "Si49": 0.26, "F82": -0.3, "H83": -0.03}, "gap_eV": {"r²SCAN+rVV10": 1.68, "HSE06-D3(BJ)": 2.12}, "dipole_e_Å": -0.14}, {"state": "the path's end", "is": "a minimum", "energy_eV": -0.83, "lengths_Å": {"Si49–F82": 1.61, "Si48–H83": 1.49, "F82–H83": 2.24, "Si49–Si48": 3.58}, "stiff_vibrations_per_cm": [2159, 2171, 2180, 3799], "bonded_neighbours_Å": {"Si48": "H83 1.49, Si36 2.33, Si33 2.34, Si56 2.35", "Si49": "F82 1.61, O80 1.65, Si52 2.38, Si41 2.42", "F82": "Si49 1.61", "H83": "Si48 1.49"}, "hirshfeld_charges_e": {"Si48": 0.05, "Si49": 0.32, "F82": -0.19, "H83": -0.09}, "gap_eV": {"r²SCAN+rVV10": 1.78, "HSE06-D3(BJ)": 2.21}, "dipole_e_Å": 0.05}]}, "structures": {"about": "Positions in Å of the reacting groups and the atoms that hold them, with the vacuum along +z. The minima and saddles are r²SCAN+rVV10's. The slab is periodic in its plane, so two bonded atoms may be printed a cell apart.", "the path's start": "Si33 -0.01 5.44 12.48; Si36 2.73 2.71 12.23; Si41 4.15 6.71 13.72; Si48 1.45 4.01 13.71; Si49 3.22 4.93 14.97; Si52 4.94 3.23 14.95; Si56 0.52 2.20 14.89; O80 2.85 5.31 16.53; F82 0.03 5.16 16.66; H83 0.00 4.23 16.52", "the saddle": "Si33 -0.05 5.44 12.44; Si36 2.77 2.72 12.22; Si41 4.19 6.75 13.69; Si48 1.32 3.92 13.63; Si49 3.40 5.02 15.05; Si52 4.95 3.18 14.94; Si56 0.49 2.18 14.96; O80 3.03 5.27 16.62; F82 1.42 6.66 15.11; H83 1.79 5.20 14.49", "the path's end": "Si33 -0.07 5.44 12.40; Si36 2.73 2.72 12.20; Si41 4.21 6.71 13.88; Si48 1.32 3.97 13.57; Si49 4.00 5.09 15.67; Si52 5.10 3.08 15.00; Si56 0.51 2.24 14.93; O80 5.10 5.49 16.83; F82 2.61 5.04 16.48; H83 2.23 4.91 14.27"}, "run_times": ["relaxations with the learned potential PET-MAD and D3(BJ) (81 atoms): 51 s on 8 vCPUs (AMD EPYC).", "search for the step's paths with the learned potential PET-MAD and D3(BJ) (83 atoms): 3,001 s on 16 vCPUs (AMD EPYC).", "starts for a second search with the learned potential PET-MAD and D3(BJ) (83 atoms): 303 s on 8 vCPUs (AMD EPYC).", "searches for saddles and their ends with a learned potential, and not DFT (83 atoms): 72 s on one shared H100.", "single points on a second search's paths with the learned potential PET-MAD and D3(BJ) (83 atoms): 48 s on 4 vCPUs (AMD EPYC).", "search for the lowest product with the learned potential PET-MAD and D3(BJ) (83 atoms): 207 s on 16 vCPUs (AMD EPYC).", "first guesses at the step's saddles with the learned potential PET-MAD and D3(BJ) (83 atoms): 262 s on 16 vCPUs (AMD EPYC).", "relaxations with a learned potential, and not DFT (83 atoms): 41 s on one shared H100.", "checks of the proposed structures with the learned potential PET-MAD and D3(BJ) (83 atoms): 32 s on 8 vCPUs (AMD EPYC).", "single points of a molecule or a capped cluster in HSE06-D3(BJ), ωB97M-V, r²SCAN+rVV10, in a triple-zeta basis, in PySCF, 2 runs (26 to 28 atoms): 169 to 316 s each on 16 vCPUs (AMD EPYC, Intel Xeon).", "single points of a molecule or a capped cluster in HSE06-D3(BJ), ωB97M-V, r²SCAN+rVV10, in a triple-zeta basis, in PySCF (2 atoms): 10 s on 8 vCPUs (AMD EPYC)."]}